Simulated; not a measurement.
{"formula": "MnPd3Ag2", "space_group": "Cmmm", "property": "altermagnetism and spin splitting", "method": {"name": "r²SCAN", "program": "dft", "known_error": "Its classing of a given order agreed with a second analysis for all 137 antiferromagnets in our tests, so it is as sure as the calculated order and structure."}, "notes": ["In the calculated order, spins are opposed in all of the Mn–Mn pairs at 2.95 Å and in none at 4.07 Å. The real crystal's pattern can be another.", "The remaining notes are on the crystal's structure and ground state.", "r²SCAN can give a metal moments that are too large, or that the real one lacks, and can choose the wrong order."], "values": {"is_altermagnet": false, "largest_spin_moment_within_a_sphere_μB": 4.17}, "structure": {"cell": {"a": 4.113, "b": 12.364, "c": 7.387}, "sites": [["Mn", "4i", 0, 0.1645, 0], ["Pd", "4k", 0, 0, 0.2431], ["Pd", "8n", 0, 0.3302, 0.2348], ["Ag", "2b", 0.5, 0, 0], ["Ag", "2c", 0.5, 0, 0.5], ["Ag", "4j", 0, 0.1674, 0.5]], "relaxed_in": "r²SCAN", "starting_structure": "a calculated one from the Alexandria database"}, "ground_state": {"method": "r²SCAN", "program": "dft", "energy_above_hull_meV_per_atom": 22, "magnetic_order": "antiferromagnetic"}, "notes_on_the_results": {"notes": ["It isn't an altermagnet, since a translation takes one spin's atoms to the other's, which makes the two spins' bands the same at every k-point. None of the orders that were searched is one."]}}